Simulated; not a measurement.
{"material": "TiPt₈ on 4H-SiC(0001)", "family": "contacts to silicon carbide", "design": {"semiconductor": "4H-SiC", "face": "(0001)", "contact": "TiPt8"}, "name": "TiPt₈ on 4H-SiC(0001)", "semiconductor": "4H-SiC", "semiconductor_face": "(0001)", "contact": "TiPt8", "contact_structure": "relaxed from COD 1522696", "contact_space_group": "I4/mmm", "spin": "none, so any magnetic order is left out", "terminating_element": null, "segregated_element": null, "method": "Periodic cells of alternating semiconductor and contact, each with two interfaces and its own orientation of the contact, which takes the strain. The learned potential PET-MAD chose each cell's endings and arrangement. Our DFT code then relaxed all but the semiconductor's middle in r²SCAN (PAW, 480 eV). A barrier joins r²SCAN's Fermi level to the bulk's HSE06 band edges through the electrostatic potential in that middle, with spin–orbit coupling in the valence edge. It is the named face's, and the interface energy is the mean of that face's and the opposite one's. The interface energy is against the bulk semiconductor and the strained contact, whose strain energy is the learned potential's, at the chemical potentials given, which are in the middle of any range that is left free, and against the pure element for any added atoms. That with no reservoir has each cell at the potentials that favour it least, of those that the two crystals allow. A relaxation has settled once its forces are under 0.12 eV/Å and the next step promises under 0.03 eV, or once they are under 0.35 eV/Å and two steps have gained under 0.03 eV.", "check_against_measurements": {"summary": "This method failed its comparison with measurements on such contacts. Against 8 published barriers of cleanly laid or reacted contacts on bare 6H-SiC, it was 0.39 eV off (root mean square), and 0.18 eV too high on average. Seven more, on oxygen-covered 3C-SiC, were 0.71 eV too low. Over all 15, the difference between two contacts was 0.51 eV off, which is worse than the 0.41 eV of predicting none, and had the right sign in only 12 of 23 pairs that differ by 0.2 eV or more. Most compounds, and interface energies, are unchecked. The calculated gaps are 0.11 to 0.14 eV under the measured ones in Hara's thesis (Kyoto University). So these values are this method's, and aren't known to be a real contact's.", "properties": {}}, "notes": ["on this polar face the barrier is rough, as the potential's slope in the semiconductor's middle is followed in a straight line to the face", "every interface is clean and at 0 K; the search lets the outer 3 to 4 Å of each crystal mix, which for a reactive metal can take up most or all of the contact, as that may be only 11 Å thick", "the search is short and can miss the lowest arrangement, and the barriers have no image lowering or band bending", "the k-mesh is shifted to leave out the zone's centre, so states at a band's very edge aren't sampled; a negative barrier means that the Fermi level lies in the band, and its size is rough", "VASP supplied the band edges' small steps from the k-mesh to the true extrema, and the spin–orbit shift", "the search could add or remove outer atoms, so the element that meets the contact needn't be the one that usually ends this face"], "electron_barrier_eV": 1.85, "hole_barrier_eV": 1.29, "hse06_band_gap_eV": 3.14, "interface_energy_J_per_m2": 0.5, "interface_energy_with_no_reservoir_J_per_m2": 1.05, "values_are": "means over the cells", "cells_without_a_result": 0, "barrier_standard_error_eV": 0.19, "barrier_standard_error_is": "from the 0.27 eV by which such a contact's cells usually scatter", "chemical_potentials_against_the_elements_eV": {"Si": -0.36, "C": -0.36, "Ti": -2.2, "Pt": -0.28}, "cells": [{"contact_face": "(110)", "contact_strains_percent": [0.3, -5.7], "area_angstrom2": 65.5, "formula": "C64Pt54Si73Ti6", "electron_barrier_eV": 1.95, "hole_barrier_eV": 1.19, "interface_energy_J_per_m2": 0.27, "rough_electron_barrier_at_the_opposite_face_eV": 0.81, "k_mesh": [4, 4, 1], "largest_force_eV_per_angstrom": 0.054, "relaxation_settled": true, "thickest_mixed_layer_angstrom": 0.5, "contact_atoms": 60, "contact_atoms_over_3.6_angstrom_from_the_semiconductors": 41, "structure_from_the_learned_potential": {"lattice_angstrom": [[-6.152, 0.0, 0.0], [3.076, -10.655, 0.0], [-2.018, 0.184, 36.355]], "species": ["Pt", "Pt", "Pt", "Pt", "Pt", "Pt", "Pt", "Pt", "Pt", "Pt", "Pt", "Pt", "Pt", "Pt", "Pt", "Pt", "Si", "Si", "Si", "Si", "Si", "Si", "Si", "Si", "C", "C", "C", "C", "C", "C", "C", "C", "Si", "Si", "Si", "Si", "Si", "Si", "Si", "Si", "C", "C", "C", "C", "C", "C", "C", "C", "Si", "Si", "Si", "Si", "Si", "Si", "Si", "Si", "C", "C", "C", "C", "C", "C", "C", "C", "Si", "Si", "Si", "Si", "Si", "Si", "Si", "Si", "C", "C", "C", "C", "C", "C", "C", "C", "Si", "Si", "Si", "Si", "Si", "Si", "Si", "Si", "C", "C", "C", "C", "C", "C", "C", "C", "Si", "Si", "Si", "Si", "Si", "Si", "Si", "Si", "C", "C", "C", "C", "C", "C", "C", "C", "Si", "Si", "Si", "Si", "Si", "Si", "Si", "Si", "C", "C", "C", "C", "C", "C", "C", "C", "Si", "Si", "Si", "Si", "Si", "Si", "Si", "Si", "C", "C", "C", "C", "C", "C", "C", "C", "Si", "Si", "Si", "Si", "Si", "Si", "Si", "Si", "Pt", "Pt", "Pt", "Pt", "Pt", "Pt", "Pt", "Pt", "Si", "Ti", "Ti", "Pt", "Pt", "Pt", "Pt", "Pt", "Pt", "Ti", "Pt", "Pt", "Pt", "Pt", "Pt", "Pt", "Pt", "Pt", "Pt", "Pt", "Pt", "Pt", "Pt", "Pt", "Pt", "Pt", "Pt", "Pt", "Ti", "Ti", "Ti", "Pt", "Pt", "Pt", "Pt", "Pt", "Pt"], "cartesian_positions_angstrom": [[-3.093, -9.833, -13.473], [-4.166, -6.304, -13.416], [-5.176, -2.701, -13.366], [-3.793, -0.358, -13.494], [-1.731, -7.476, -13.444], [-2.78, -3.879, -13.402], [0.646, -8.667, -13.438], [-0.388, -5.11, -13.406], [-1.4, -1.506, -13.351], [-3.151, -1.784, -11.201], [-4.719, -4.332, -11.176], [1.575, -10.052, -11.176], [0.077, -7.115, -11.204], [-1.568, -9.917, -11.138], [-3.025, -7.12, -11.084], [-1.446, -4.269, -11.059], [0.042, -8.955, -9.813], [-3.11, -8.962, -9.756], [1.565, -6.149, -9.747], [-1.463, -6.157, -9.761], [-4.831, -1.078, -9.733], [-1.374, -1.159, -9.732], [-3.124, -3.541, -9.716], [0.037, -3.193, -9.687], [0.004, -8.888, -7.929], [-3.085, -8.894, -7.897], [-1.521, -6.209, -7.896], [1.54, -6.203, -7.887], [-4.63, -0.896, -7.863], [-1.538, -0.913, -7.862], [-3.087, -3.55, -7.863], [0.009, -3.526, -7.836], [-1.537, -9.776, -7.26], [-3.07, -7.106, -7.264], [1.532, -9.787, -7.254], [0.008, -7.112, -7.26], [-1.53, -4.429, -7.241], [-3.085, -1.773, -7.228], [-4.621, -4.432, -7.219], [-0.003, -1.77, -7.17], [1.536, -9.767, -5.364], [0.003, -7.107, -5.37], [-1.539, -4.441, -5.356], [-1.536, -9.764, -5.367], [-3.072, -7.105, -5.373], [-4.614, -4.443, -5.344], [-0.002, -1.772, -5.313], [-3.079, -1.777, -5.346], [-3.075, -8.88, -4.725], [1.54, -6.219, -4.72], [-0.002, -3.554, -4.707], [-0.0, -8.88, -4.722], [-1.536, -6.217, -4.723], [-3.076, -3.553, -4.712], [-4.612, -0.884, -4.709], [-1.544, -0.886, -4.708], [-3.076, -8.879, -2.836], [1.538, -6.215, -2.836], [0.0, -3.552, -2.836], [0.0, -8.879, -2.836], [-1.538, -6.215, -2.836], [-3.076, -3.552, -2.836], [-4.614, -0.888, -2.836], [-1.538, -0.888, -2.836], [-1.538, -7.991, -2.205], [-3.076, -5.327, -2.205], [-4.614, -2.664, -2.205], [1.538, -7.991, -2.205], [0.0, -5.327, -2.205], [-1.538, -2.664, -2.205], [-3.076, 0.0, -2.205], [0.0, 0.0, -2.205], [-1.538, -7.991, -0.312], [-3.076, -5.327, -0.312], [-4.614, -2.664, -0.312], [1.538, -7.991, -0.312], [0.0, -5.327, -0.312], [-1.538, -2.664, -0.312], [-3.076, 0.0, -0.312], [0.0, 0.0, -0.312], [-3.076, -8.879, 0.312], [1.538, -6.215, 0.312], [0.0, -3.552, 0.312], [0.0, -8.879, 0.312], [-1.538, -6.215, 0.312], [-3.076, -3.552, 0.312], [-4.614, -0.888, 0.312], [-1.538, -0.888, 0.312], [-3.076, -8.879, 2.199], [1.538, -6.215, 2.199], [0.0, -3.552, 2.199], [0.0, -8.879, 2.199], [-1.538, -6.215, 2.199], [-3.076, -3.552, 2.199], [-4.614, -0.888, 2.199], [-1.538, -0.888, 2.199], [1.538, -9.767, 2.83], [0.0, -7.103, 2.83], [-1.538, -4.44, 2.83], [-1.538, -9.767, 2.83], [-3.076, -7.103, 2.83], [-4.614, -4.44, 2.83], [0.0, -1.776, 2.83], [-3.076, -1.776, 2.83], [1.539, -9.766, 4.722], [0.002, -7.103, 4.726], [-1.537, -4.44, 4.721], [-1.536, -9.766, 4.724], [-3.074, -7.101, 4.722], [-4.612, -4.437, 4.722], [-0.002, -1.774, 4.726], [-3.077, -1.775, 4.722], [-3.074, -8.877, 5.347], [1.54, -6.212, 5.353], [-0.001, -3.553, 5.35], [0.003, -8.88, 5.355], [-1.536, -6.215, 5.353], [-3.073, -3.551, 5.35], [-4.614, -0.887, 5.353], [-1.543, -0.886, 5.354], [-3.072, -8.875, 7.227], [-3.068, -3.55, 7.233], [-0.003, -3.556, 7.234], [-1.536, -6.214, 7.238], [1.544, -6.206, 7.239], [-4.617, -0.89, 7.241], [-1.551, -0.881, 7.241], [0.006, -8.879, 7.245], [-0.009, 0.004, 7.86], [-4.614, -2.676, 7.86], [1.549, -7.98, 7.867], [-1.536, -7.991, 7.868], [-1.533, -2.657, 7.874], [-3.067, -5.32, 7.88], [0.0, -5.331, 7.881], [-3.089, 0.003, 7.897], [3.051, -10.65, 9.737], [-4.621, -2.703, 9.743], [-1.535, -7.996, 9.754], [1.565, -7.962, 9.757], [-1.526, -2.639, 9.766], [-3.055, -5.304, 9.779], [-0.007, -5.345, 9.782], [-3.122, 0.007, 9.824], [-4.688, -0.94, 10.392], [0.021, -8.832, 10.404], [-3.07, -8.885, 10.415], [-1.549, -0.868, 10.434], [-3.052, -3.523, 10.429], [-1.544, -6.23, 10.44], [-0.014, -3.561, 10.44], [1.554, -6.182, 10.447], [-5.194, -1.634, 12.611], [0.475, -8.272, 12.679], [-0.513, -4.167, 12.693], [-4.317, -5.6, 12.722], [-3.027, -9.095, 12.74], [-1.821, -6.68, 12.737], [-3.02, -3.148, 12.74], [-1.666, -0.666, 12.773], [-0.924, -10.254, 13.075], [0.005, -6.094, 14.723], [-1.066, -2.539, 14.753], [-4.882, -3.701, 14.74], [-3.858, -7.342, 14.766], [-2.322, -4.884, 14.755], [-3.372, -1.255, 14.84], [-1.285, -8.481, 14.848], [-5.95, -0.22, 14.888], [1.066, -9.62, 14.991], [-0.524, -4.322, 16.716], [0.495, -7.816, 16.788], [-1.566, -0.802, 16.832], [-1.885, -6.648, 16.833], [-0.85, -10.215, 16.914], [-2.906, -3.144, 16.816], [-4.295, -5.488, 16.798], [-3.279, -9.043, 16.875], [-5.326, -1.983, 16.859], [-2.4, -4.881, 18.916], [-1.368, -8.425, 18.915], [-3.418, -1.372, 18.917], [-3.794, -7.246, 18.899], [-5.842, -0.195, 18.913], [-4.811, -3.745, 18.898], [-0.023, -6.062, 18.965], [1.01, -9.63, 18.959], [-1.04, -2.564, 18.973], [0.489, -7.862, 20.95], [-1.531, -0.747, 20.935], [-0.542, -4.299, 20.984], [-1.828, -6.64, 20.918], [-0.788, -10.221, 20.914], [-2.841, -3.079, 20.981], [-4.373, -5.508, 20.951], [-3.321, -9.058, 20.887], [-5.383, -1.996, 20.911]]}, "structure_relaxed_in_r2scan": {"lattice_angstrom": [[-6.152, 0.0, 0.0], [3.076, -10.655, 0.0], [-2.014, 0.221, 36.377]], "species": ["Pt", "Pt", "Pt", "Pt", "Pt", "Pt", "Pt", "Pt", "Pt", "Pt", "Pt", "Pt", "Pt", "Pt", "Pt", "Pt", "Si", "Si", "Si", "Si", "Si", "Si", "Si", "Si", "C", "C", "C", "C", "C", "C", "C", "C", "Si", "Si", "Si", "Si", "Si", "Si", "Si", "Si", "C", "C", "C", "C", "C", "C", "C", "C", "Si", "Si", "Si", "Si", "Si", "Si", "Si", "Si", "C", "C", "C", "C", "C", "C", "C", "C", "Si", "Si", "Si", "Si", "Si", "Si", "Si", "Si", "C", "C", "C", "C", "C", "C", "C", "C", "Si", "Si", "Si", "Si", "Si", "Si", "Si", "Si", "C", "C", "C", "C", "C", "C", "C", "C", "Si", "Si", "Si", "Si", "Si", "Si", "Si", "Si", "C", "C", "C", "C", "C", "C", "C", "C", "Si", "Si", "Si", "Si", "Si", "Si", "Si", "Si", "C", "C", "C", "C", "C", "C", "C", "C", "Si", "Si", "Si", "Si", "Si", "Si", "Si", "Si", "C", "C", "C", "C", "C", "C", "C", "C", "Si", "Si", "Si", "Si", "Si", "Si", "Si", "Si", "Pt", "Pt", "Pt", "Pt", "Pt", "Pt", "Pt", "Pt", "Si", "Ti", "Ti", "Pt", "Pt", "Pt", "Pt", "Pt", "Pt", "Ti", "Pt", "Pt", "Pt", "Pt", "Pt", "Pt", "Pt", "Pt", "Pt", "Pt", "Pt", "Pt", "Pt", "Pt", "Pt", "Pt", "Pt", "Pt", "Ti", "Ti", "Ti", "Pt", "Pt", "Pt", "Pt", "Pt", "Pt"], "cartesian_positions_angstrom": [[-3.107, -9.878, -13.474], [-4.176, -6.329, -13.432], [-5.185, -2.732, -13.397], [-3.805, -0.388, -13.502], [-1.739, -7.507, -13.455], [-2.796, -3.928, -13.435], [0.643, -8.697, -13.427], [-0.4, -5.131, -13.432], [-1.412, -1.555, -13.386], [-3.136, -1.784, -11.223], [-4.7, -4.299, -11.163], [1.587, -10.035, -11.158], [0.036, -7.141, -11.186], [-1.586, -9.94, -11.14], [-3.025, -7.121, -11.105], [-1.415, -4.246, -11.088], [0.024, -8.967, -9.813], [-3.105, -8.934, -9.758], [1.546, -6.15, -9.78], [-1.479, -6.131, -9.785], [-4.765, -1.082, -9.719], [-1.421, -1.155, -9.733], [-3.094, -3.542, -9.724], [0.047, -3.17, -9.69], [0.001, -8.883, -7.918], [-3.085, -8.883, -7.889], [-1.524, -6.197, -7.903], [1.536, -6.195, -7.899], [-4.621, -0.884, -7.845], [-1.542, -0.903, -7.852], [-3.081, -3.542, -7.86], [0.012, -3.515, -7.836], [-1.537, -9.764, -7.259], [-3.073, -7.093, -7.277], [1.529, -9.775, -7.258], [0.006, -7.104, -7.274], [-1.526, -4.425, -7.249], [-3.082, -1.769, -7.223], [-4.619, -4.43, -7.234], [-0.002, -1.763, -7.172], [1.535, -9.768, -5.36], [0.002, -7.106, -5.371], [-1.536, -4.439, -5.354], [-1.536, -9.764, -5.36], [-3.074, -7.102, -5.374], [-4.612, -4.441, -5.346], [-0.001, -1.771, -5.31], [-3.078, -1.778, -5.337], [-3.076, -8.877, -4.73], [1.54, -6.218, -4.728], [0.0, -3.554, -4.714], [-0.0, -8.877, -4.726], [-1.536, -6.216, -4.73], [-3.075, -3.554, -4.717], [-4.611, -0.881, -4.712], [-1.543, -0.883, -4.711], [-3.076, -8.879, -2.836], [1.538, -6.215, -2.836], [0.0, -3.552, -2.836], [0.0, -8.879, -2.836], [-1.538, -6.215, -2.836], [-3.076, -3.552, -2.836], [-4.614, -0.888, -2.836], [-1.538, -0.888, -2.836], [-1.538, -7.991, -2.205], [-3.076, -5.327, -2.205], [-4.614, -2.664, -2.205], [1.538, -7.991, -2.205], [0.0, -5.327, -2.205], [-1.538, -2.664, -2.205], [-3.076, 0.0, -2.205], [0.0, 0.0, -2.205], [-1.538, -7.991, -0.312], [-3.076, -5.327, -0.312], [-4.614, -2.664, -0.312], [1.538, -7.991, -0.312], [0.0, -5.327, -0.312], [-1.538, -2.664, -0.312], [-3.076, 0.0, -0.312], [0.0, 0.0, -0.312], [-3.076, -8.879, 0.312], [1.538, -6.215, 0.312], [0.0, -3.552, 0.312], [0.0, -8.879, 0.312], [-1.538, -6.215, 0.312], [-3.076, -3.552, 0.312], [-4.614, -0.888, 0.312], [-1.538, -0.888, 0.312], [-3.076, -8.879, 2.199], [1.538, -6.215, 2.199], [0.0, -3.552, 2.199], [0.0, -8.879, 2.199], [-1.538, -6.215, 2.199], [-3.076, -3.552, 2.199], [-4.614, -0.888, 2.199], [-1.538, -0.888, 2.199], [1.538, -9.767, 2.83], [0.0, -7.103, 2.83], [-1.538, -4.44, 2.83], [-1.538, -9.767, 2.83], [-3.076, -7.103, 2.83], [-4.614, -4.44, 2.83], [0.0, -1.776, 2.83], [-3.076, -1.776, 2.83], [1.54, -9.769, 4.718], [0.003, -7.106, 4.723], [-1.536, -4.442, 4.716], [-1.535, -9.77, 4.72], [-3.074, -7.104, 4.718], [-4.611, -4.44, 4.717], [-0.002, -1.777, 4.722], [-3.076, -1.778, 4.718], [-3.073, -8.879, 5.348], [1.542, -6.212, 5.353], [0.001, -3.554, 5.35], [0.004, -8.882, 5.355], [-1.536, -6.215, 5.353], [-3.072, -3.554, 5.35], [-4.612, -0.89, 5.354], [-1.543, -0.886, 5.353], [-3.069, -8.878, 7.225], [-3.065, -3.554, 7.23], [0.001, -3.558, 7.229], [-1.535, -6.216, 7.236], [1.546, -6.207, 7.236], [-4.614, -0.893, 7.238], [-1.548, -0.883, 7.237], [0.009, -8.88, 7.242], [-0.005, 0.002, 7.86], [-4.609, -2.678, 7.859], [1.552, -7.98, 7.866], [-1.532, -7.991, 7.868], [-1.528, -2.658, 7.871], [-3.066, -5.322, 7.883], [0.003, -5.332, 7.88], [-3.086, 0.001, 7.896], [3.06, -10.651, 9.735], [-4.604, -2.701, 9.743], [-1.527, -7.996, 9.754], [1.572, -7.967, 9.753], [-1.514, -2.645, 9.753], [-3.051, -5.309, 9.787], [0.002, -5.344, 9.776], [-3.109, 0.003, 9.823], [-4.677, -0.938, 10.387], [0.026, -8.84, 10.395], [-3.064, -8.888, 10.409], [-1.536, -0.88, 10.428], [-3.038, -3.525, 10.424], [-1.534, -6.226, 10.439], [-0.003, -3.562, 10.436], [1.55, -6.192, 10.446], [-5.192, -1.634, 12.603], [0.46, -8.268, 12.669], [-0.532, -4.16, 12.681], [-4.327, -5.589, 12.721], [-3.049, -9.082, 12.738], [-1.835, -6.697, 12.731], [-3.035, -3.138, 12.744], [-1.659, -0.693, 12.769], [-0.935, -10.244, 13.094], [-0.004, -6.081, 14.727], [-1.065, -2.537, 14.772], [-4.889, -3.707, 14.734], [-3.883, -7.35, 14.755], [-2.324, -4.876, 14.722], [-3.388, -1.264, 14.827], [-1.313, -8.471, 14.841], [-5.951, -0.214, 14.879], [1.056, -9.625, 14.999], [-0.535, -4.325, 16.714], [0.48, -7.813, 16.776], [-1.574, -0.796, 16.82], [-1.908, -6.645, 16.831], [-0.863, -10.212, 16.895], [-2.922, -3.146, 16.811], [-4.298, -5.484, 16.801], [-3.293, -9.038, 16.886], [-5.334, -1.985, 16.862], [-2.402, -4.874, 18.929], [-1.367, -8.423, 18.921], [-3.422, -1.358, 18.917], [-3.8, -7.249, 18.917], [-5.855, -0.198, 18.919], [-4.823, -3.747, 18.908], [-0.03, -6.069, 18.971], [1.002, -9.629, 18.978], [-1.049, -2.561, 18.961], [0.484, -7.857, 20.975], [-1.536, -0.748, 20.949], [-0.548, -4.289, 20.981], [-1.837, -6.637, 20.93], [-0.795, -10.216, 20.925], [-2.849, -3.068, 20.97], [-4.37, -5.514, 20.955], [-3.316, -9.063, 20.906], [-5.382, -1.993, 20.922]]}}, {"contact_face": "(211)", "contact_strains_percent": [0.4, -3.1], "area_angstrom2": 49.2, "formula": "C54Pt38Si61Ti5", "electron_barrier_eV": 1.75, "hole_barrier_eV": 1.38, "interface_energy_J_per_m2": 0.73, "rough_electron_barrier_at_the_opposite_face_eV": 1.04, "k_mesh": [4, 4, 1], "largest_force_eV_per_angstrom": 0.085, "relaxation_settled": true, "thickest_mixed_layer_angstrom": 0.1, "contact_atoms": 43, "contact_atoms_over_3.6_angstrom_from_the_semiconductors": 26, "structure_from_the_learned_potential": {"lattice_angstrom": [[-3.076, -5.327, 0.0], [6.152, -5.327, 0.0], [3.083, -1.21, 38.631]], "species": ["Pt", "Pt", "Pt", "Ti", "Pt", "Pt", "Pt", "Pt", "Pt", "Pt", "Pt", "Si", "Si", "Si", "Si", "Si", "Si", "C", "C", "C", "C", "C", "C", "Si", "Si", "Si", "Si", "Si", "Si", "C", "C", "C", "C", "C", "C", "Si", "Si", "Si", "Si", "Si", "Si", "C", "C", "C", "C", "C", "C", "Si", "Si", "Si", "Si", "Si", "Si", "C", "C", "C", "C", "C", "C", "Si", "Si", "Si", "Si", "Si", "Si", "C", "C", "C", "C", "C", "C", "Si", "Si", "Si", "Si", "Si", "Si", "C", "C", "C", "C", "C", "C", "Si", "Si", "Si", "Si", "Si", "Si", "C", "C", "C", "C", "C", "C", "Si", "Si", "Si", "Si", "Si", "Si", "C", "C", "C", "C", "C", "C", "Si", "Si", "Si", "Si", "Si", "Si", "C", "C", "C", "C", "C", "C", "Si", "Si", "Si", "Si", "Si", "Si", "Pt", "Pt", "Pt", "Si", "Pt", "Pt", "Pt", "Pt", "Ti", "Pt", "Pt", "Ti", "Pt", "Pt", "Pt", "Pt", "Pt", "Pt", "Pt", "Ti", "Pt", "Pt", "Pt", "Pt", "Pt", "Pt", "Pt", "Pt", "Ti", "Pt", "Pt", "Pt", "Pt"], "cartesian_positions_angstrom": [[2.242, -4.94, -16.261], [4.336, -6.695, -16.19], [0.237, -3.198, -16.036], [-0.355, -5.645, -15.548], [1.63, -7.415, -15.422], [3.854, -9.255, -15.337], [0.251, -1.187, -14.137], [4.624, -4.363, -13.721], [1.509, -4.485, -13.691], [3.556, -7.153, -13.589], [-0.209, -7.19, -13.431], [-2.769, -5.044, -12.324], [1.705, -7.882, -12.308], [1.033, -2.686, -12.278], [3.112, -5.335, -12.264], [-0.171, -5.209, -12.233], [-1.339, -2.98, -12.128], [-3.071, -5.328, -10.445], [1.566, -7.98, -10.429], [3.088, -5.314, -10.414], [1.482, -2.672, -10.4], [0.001, -5.33, -10.366], [-1.536, -2.695, -10.295], [3.064, -3.524, -9.82], [4.63, -6.221, -9.788], [1.547, -6.209, -9.775], [-1.551, -6.226, -9.77], [3.072, -8.893, -9.741], [-0.003, -3.568, -9.682], [3.075, -3.544, -7.915], [4.618, -6.211, -7.893], [1.545, -6.215, -7.89], [-1.544, -6.22, -7.883], [3.067, -8.888, -7.865], [0.001, -3.562, -7.827], [0.001, -7.103, -7.252], [3.08, -7.105, -7.246], [4.605, -4.44, -7.246], [1.549, -4.441, -7.237], [-0.001, -1.775, -7.231], [-1.544, -4.449, -7.224], [1.545, -4.442, -5.35], [-0.002, -1.774, -5.345], [4.609, -4.44, -5.354], [0.002, -7.103, -5.358], [-1.541, -4.443, -5.341], [3.079, -7.104, -5.356], [3.077, -3.551, -4.721], [-1.538, -6.218, -4.72], [3.072, -8.88, -4.723], [1.541, -6.217, -4.724], [0.002, -3.554, -4.723], [4.612, -6.215, -4.721], [3.076, -3.552, -2.836], [-1.538, -6.215, -2.836], [3.076, -8.879, -2.836], [1.538, -6.215, -2.836], [0.0, -3.552, -2.836], [4.614, -6.215, -2.836], [1.538, -7.991, -2.205], [0.0, -5.327, -2.205], [4.614, -7.991, -2.205], [3.076, -5.327, -2.205], [1.538, -2.664, -2.205], [0.0, 0.0, -2.205], [1.538, -7.991, -0.312], [0.0, -5.327, -0.312], [4.614, -7.991, -0.312], [3.076, -5.327, -0.312], [1.538, -2.664, -0.312], [0.0, 0.0, -0.312], [3.076, -3.552, 0.312], [-1.538, -6.215, 0.312], [3.076, -8.879, 0.312], [1.538, -6.215, 0.312], [0.0, -3.552, 0.312], [4.614, -6.215, 0.312], [3.076, -3.552, 2.199], [-1.538, -6.215, 2.199], [3.076, -8.879, 2.199], [1.538, -6.215, 2.199], [0.0, -3.552, 2.199], [4.614, -6.215, 2.199], [1.538, -4.44, 2.83], [0.0, -1.776, 2.83], [4.614, -4.44, 2.83], [0.0, -7.103, 2.83], [-1.538, -4.44, 2.83], [3.076, -7.103, 2.83], [1.542, -4.44, 4.726], [0.001, -1.778, 4.724], [4.617, -4.436, 4.723], [-0.002, -7.101, 4.724], [-1.544, -4.44, 4.723], [3.078, -7.101, 4.727], [3.082, -3.549, 5.351], [-1.541, -6.213, 5.353], [3.074, -8.875, 5.357], [1.536, -6.217, 5.352], [-0.003, -3.558, 5.343], [4.619, -6.212, 5.35], [-0.008, -3.567, 7.224], [3.085, -3.547, 7.238], [4.623, -6.208, 7.239], [1.534, -6.218, 7.239], [-1.546, -6.212, 7.243], [3.076, -8.867, 7.25], [1.525, -2.675, 7.84], [3.073, -5.33, 7.855], [-1.528, -2.659, 7.866], [-0.0, -5.337, 7.884], [3.076, -10.634, 7.89], [1.544, -7.98, 7.902], [1.506, -2.698, 9.702], [3.068, -5.33, 9.726], [-1.508, -2.645, 9.752], [-0.009, -5.358, 9.791], [3.081, -10.603, 9.811], [1.545, -7.964, 9.831], [3.06, -3.554, 10.338], [-1.553, -6.259, 10.368], [4.593, -6.199, 10.396], [-0.012, -3.582, 10.437], [3.112, -8.801, 10.487], [1.555, -6.18, 10.496], [1.014, -1.503, 12.548], [3.698, -7.894, 12.617], [4.779, -5.375, 12.6], [2.561, -3.471, 12.626], [-0.12, -3.906, 12.786], [1.898, -5.806, 12.82], [1.439, -8.33, 13.969], [-2.426, -4.711, 14.208], [-0.312, -6.38, 14.213], [2.072, -3.73, 14.948], [-0.058, -1.921, 15.06], [4.107, -5.518, 15.15], [1.648, -6.257, 15.914], [3.666, -7.977, 15.929], [-0.416, -4.452, 15.966], [1.087, -8.789, 16.828], [-3.041, -5.249, 16.875], [-0.955, -6.979, 16.868], [3.731, -5.976, 17.786], [-0.41, -2.395, 17.824], [1.605, -4.157, 17.816], [3.224, -8.481, 18.685], [-0.845, -4.895, 18.725], [1.146, -6.698, 18.756], [5.786, -5.69, 19.599], [1.636, -2.175, 19.65], [3.682, -3.916, 19.67], [-0.82, -2.901, 20.517], [1.19, -4.643, 20.61], [3.176, -6.408, 20.58], [-1.356, -5.406, 21.47], [0.687, -7.168, 21.521], [2.693, -8.964, 21.5]]}, "structure_relaxed_in_r2scan": {"lattice_angstrom": [[-3.076, -5.327, 0.0], [6.152, -5.327, 0.0], [3.135, -1.175, 38.616]], "species": ["Pt", "Pt", "Pt", "Ti", "Pt", "Pt", "Pt", "Pt", "Pt", "Pt", "Pt", "Si", "Si", "Si", "Si", "Si", "Si", "C", "C", "C", "C", "C", "C", "Si", "Si", "Si", "Si", "Si", "Si", "C", "C", "C", "C", "C", "C", "Si", "Si", "Si", "Si", "Si", "Si", "C", "C", "C", "C", "C", "C", "Si", "Si", "Si", "Si", "Si", "Si", "C", "C", "C", "C", "C", "C", "Si", "Si", "Si", "Si", "Si", "Si", "C", "C", "C", "C", "C", "C", "Si", "Si", "Si", "Si", "Si", "Si", "C", "C", "C", "C", "C", "C", "Si", "Si", "Si", "Si", "Si", "Si", "C", "C", "C", "C", "C", "C", "Si", "Si", "Si", "Si", "Si", "Si", "C", "C", "C", "C", "C", "C", "Si", "Si", "Si", "Si", "Si", "Si", "C", "C", "C", "C", "C", "C", "Si", "Si", "Si", "Si", "Si", "Si", "Pt", "Pt", "Pt", "Si", "Pt", "Pt", "Pt", "Pt", "Ti", "Pt", "Pt", "Ti", "Pt", "Pt", "Pt", "Pt", "Pt", "Pt", "Pt", "Ti", "Pt", "Pt", "Pt", "Pt", "Pt", "Pt", "Pt", "Pt", "Ti", "Pt", "Pt", "Pt", "Pt"], "cartesian_positions_angstrom": [[2.199, -4.966, -16.278], [4.287, -6.725, -16.19], [0.208, -3.214, -16.022], [-0.37, -5.684, -15.56], [1.607, -7.447, -15.434], [3.834, -9.287, -15.375], [0.297, -1.243, -14.123], [4.62, -4.374, -13.738], [1.537, -4.464, -13.722], [3.549, -7.191, -13.606], [-0.195, -7.135, -13.386], [-2.822, -5.044, -12.343], [1.709, -7.895, -12.309], [1.052, -2.704, -12.281], [3.115, -5.356, -12.299], [-0.113, -5.157, -12.219], [-1.344, -2.992, -12.125], [-3.059, -5.319, -10.445], [1.574, -7.978, -10.423], [3.09, -5.314, -10.432], [1.486, -2.665, -10.402], [0.007, -5.311, -10.346], [-1.532, -2.686, -10.294], [3.073, -3.526, -9.83], [4.631, -6.211, -9.798], [1.552, -6.206, -9.78], [-1.543, -6.217, -9.772], [3.074, -8.884, -9.738], [0.001, -3.554, -9.676], [3.076, -3.542, -7.915], [4.618, -6.204, -7.897], [1.547, -6.209, -7.889], [-1.542, -6.213, -7.881], [3.07, -8.885, -7.861], [0.003, -3.552, -7.821], [0.002, -7.099, -7.258], [3.08, -7.099, -7.251], [4.605, -4.434, -7.249], [1.549, -4.435, -7.239], [-0.003, -1.766, -7.233], [-1.544, -4.442, -7.226], [1.542, -4.438, -5.349], [-0.004, -1.769, -5.345], [4.607, -4.437, -5.353], [-0.0, -7.101, -5.359], [-1.542, -4.441, -5.341], [3.076, -7.101, -5.356], [3.076, -3.549, -4.722], [-1.538, -6.215, -4.72], [3.073, -8.878, -4.724], [1.54, -6.214, -4.724], [-0.0, -3.55, -4.723], [4.61, -6.212, -4.721], [3.076, -3.552, -2.836], [-1.538, -6.215, -2.836], [3.076, -8.879, -2.836], [1.538, -6.215, -2.836], [0.0, -3.552, -2.836], [4.614, -6.215, -2.836], [1.538, -7.991, -2.205], [0.0, -5.327, -2.205], [4.614, -7.991, -2.205], [3.076, -5.327, -2.205], [1.538, -2.664, -2.205], [0.0, 0.0, -2.205], [1.538, -7.991, -0.312], [0.0, -5.327, -0.312], [4.614, -7.991, -0.312], [3.076, -5.327, -0.312], [1.538, -2.664, -0.312], [0.0, 0.0, -0.312], [3.076, -3.552, 0.312], [-1.538, -6.215, 0.312], [3.076, -8.879, 0.312], [1.538, -6.215, 0.312], [0.0, -3.552, 0.312], [4.614, -6.215, 0.312], [3.076, -3.552, 2.199], [-1.538, -6.215, 2.199], [3.076, -8.879, 2.199], [1.538, -6.215, 2.199], [0.0, -3.552, 2.199], [4.614, -6.215, 2.199], [1.538, -4.44, 2.83], [0.0, -1.776, 2.83], [4.614, -4.44, 2.83], [0.0, -7.103, 2.83], [-1.538, -4.44, 2.83], [3.076, -7.103, 2.83], [1.539, -4.439, 4.722], [-0.001, -1.777, 4.722], [4.615, -4.436, 4.72], [-0.004, -7.1, 4.722], [-1.544, -4.439, 4.721], [3.075, -7.099, 4.726], [3.08, -3.548, 5.35], [-1.542, -6.213, 5.356], [3.073, -8.875, 5.357], [1.534, -6.216, 5.354], [-0.003, -3.558, 5.346], [4.618, -6.211, 5.352], [-0.007, -3.567, 7.224], [3.082, -3.546, 7.234], [4.621, -6.206, 7.239], [1.534, -6.216, 7.238], [-1.548, -6.215, 7.248], [3.074, -8.867, 7.248], [1.526, -2.679, 7.85], [3.073, -5.327, 7.858], [-1.526, -2.659, 7.862], [-0.001, -5.338, 7.887], [3.075, -10.634, 7.892], [1.54, -7.981, 7.899], [1.516, -2.7, 9.718], [3.075, -5.326, 9.731], [-1.504, -2.648, 9.743], [-0.005, -5.356, 9.794], [3.087, -10.607, 9.819], [1.545, -7.967, 9.825], [3.067, -3.552, 10.354], [-1.547, -6.257, 10.384], [4.596, -6.21, 10.397], [-0.016, -3.58, 10.445], [3.112, -8.802, 10.474], [1.562, -6.179, 10.477], [0.985, -1.501, 12.552], [3.681, -7.872, 12.594], [4.767, -5.342, 12.588], [2.555, -3.474, 12.654], [-0.128, -3.915, 12.805], [1.88, -5.822, 12.812], [1.449, -8.326, 14.008], [-2.414, -4.709, 14.173], [-0.3, -6.368, 14.198], [2.047, -3.771, 14.97], [-0.046, -1.949, 15.074], [4.113, -5.543, 15.145], [1.636, -6.256, 15.929], [3.66, -7.985, 15.907], [-0.433, -4.458, 15.971], [1.089, -8.8, 16.8], [-3.031, -5.26, 16.834], [-0.935, -6.981, 16.838], [3.737, -6.006, 17.763], [-0.396, -2.392, 17.834], [1.609, -4.157, 17.81], [3.211, -8.49, 18.668], [-0.845, -4.891, 18.713], [1.151, -6.696, 18.75], [5.791, -5.677, 19.558], [1.642, -2.168, 19.631], [3.692, -3.916, 19.618], [-0.826, -2.904, 20.484], [1.189, -4.632, 20.607], [3.186, -6.388, 20.57], [-1.356, -5.416, 21.478], [0.695, -7.184, 21.516], [2.703, -8.955, 21.479]]}}], "notes_on_the_results": {"notes": ["the search could add or remove atoms at the chemical potentials given, as if from a reservoir, and the interface energy includes what that gained; had the two crystals been their only source, with pure elements left over, the same cells would give 1.05 J/m², or less if those elements reacted in turn"]}, "run_times": ["structure search with the learned potential PET-MAD, 2 runs (158 to 197 atoms): 845 to 1,125 s each on 16 vCPUs (AMD EPYC).", "r²SCAN relaxation in our DFT code, 2 runs (158 to 197 atoms): 107 to 169 s each on 16 vCPUs (AMD EPYC).", "r²SCAN single point in our DFT code (197 atoms): 2,174 s on 16 vCPUs (Intel Xeon).", "r²SCAN single point in our DFT code (158 atoms): 180 s on 16 vCPUs (AMD EPYC)."]}